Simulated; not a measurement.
{"formula": "Ba9Sn3N2", "space_group": "P-3m1", "property": "optical response and colour of a metal", "method": {"name": "r²SCAN", "program": "dft", "known_error": "In our tests on 21 metals, its reflectance near 633 nm missed the measured one by 4 percentage points in the median, but by 19 to 28 in copper, TiN and AuAl₂, and in an earlier test by 38 in VN."}, "notes": ["The spectrum is that of independent particles, without local fields or spin–orbit coupling. The free electrons' damping isn't calculated, but taken as 0.1 eV. The transitions between bands are smeared by 0.1 eV, and their lifetimes, which would smooth peaks and dips, are left out.", "A reflectance is a flat surface's at normal incidence, and the colour is that of its mirror reflection in daylight. They and ε are means over polarisations. The film is free-standing and has that mean ε, and the sunlight is AM1.5G. The sphere is far smaller than the wavelength, and a value for a range is a mean over photon energy. The dip is the lowest clear local minimum from 390 to 750 nm, and its place is only rough."], "caution": "Some of these results are doubtful; see the notes after them.", "structure": {"cell": {"a": 7.828, "c": 9.646}, "sites": [["Ba", "3e", 0.5, 0, 0], ["Ba", "6i", 0.1748, 0.8252, 0.3229], ["Sn", "1a", 0, 0, 0], ["Sn", "2d", "1/3", "2/3", 0.665], ["N", "2d", "1/3", "2/3", 0.1831]], "relaxed_in": "r²SCAN", "starting_structure": "a calculated one from the Alexandria database"}, "values": {"unscreened_plasma_energy_of_free_electrons_eV": null, "polarisation_of_plasmon_and_onset": "none, as they are those of the mean ε", "lowest_plasmon_eV": null, "interband_onset_eV": null, "reflectance_percent": {"450 nm": 39, "550 nm": 48, "633 nm": 44, "650 nm": 42}, "permittivity_at_633_nm": {"ε1": 12, "ε2": 15}, "dip_in_reflectance": {"wavelength_nm": 400, "reflectance_percent": 33}, "interband_ε2": {"0.5 eV": 11, "0.75 eV": 11, "1 eV": 10, "1.25 eV": 9.8, "1.5 eV": 11, "2 eV": 17, "3 eV": 8.4, "5 eV": 4.2}, "colour_CIELAB": {"L*": 74, "a*": 0, "b*": 10, "C*": 10}, "sunlight_absorbed_by_an_opaque_piece_percent": 60, "daylight_through_a_10_nm_film_percent": 31, "width_of_hyperbolic_range_eV": 0.0, "absorption_of_a_small_sphere_in_water_um2_per_um3": {"400 to 700 nm": 17, "700 to 1350 nm": 4.5}, "mean_interband_ε2_from_800_to_2500_nm": 10}, "ground_state": {"method": "r²SCAN", "program": "dft", "energy_above_hull_meV_per_atom": 0, "magnetic_order": "none"}, "notes_on_the_results": {"notes": ["In this method it is a semimetal, whose few free carriers depend on how the Fermi level is smeared. Their plasma energy comes out about 0.8 eV, which is too rough to count as a value, and the plasmon gets none either.", "Up to 8 eV, the mean ε₂ of the transitions between bands has local peaks of 21 at 2.1 eV and 12 at 3.3 eV. It is already over 1 at 0.3 eV, the lowest energy that is looked at, so no onset is given.", "At 633 nm, depending on the polarisation, it reflects 45% across c and 43% along c, a contrast of 2 points.", "Between 0.5 and 5 eV, a small sphere of it in water absorbs with its most prominent peak at 2.96 eV, where its cross-section for each volume is 26 μm² per μm³ and ε is 2.0 + 8.5i. By 5 eV that cross-section has risen further, to 126. The sphere's plasmon needs ε₁ near −3.5 and a small ε₂.", "The remaining notes are on the crystal's structure and ground state.", "The ground state's bands, in r²SCAN, touch or overlap only slightly, and that functional can close a real gap."]}, "run_times": {"this_property": ["r²SCAN single point with independent-particle optics (14 atoms, 144 k-points, 180 empty bands): 73 min on 16 vCPUs (AMD EPYC)."]}}